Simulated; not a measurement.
{"formula": "C40H32N2O2", "space_group": "C2", "property": "electric field gradients and quadrupole couplings", "method": {"name": "r²SCAN+rVV10", "program": "dft", "known_error": "In our tests on 74 crystals, 83 quadrupole couplings of various elements lay typically 10% from the measured ones, and within 25% four times in five, though small ones can be far off."}, "notes": ["The gradients are for atoms at rest. Vzz is the tensor's principal value of largest size. A coupling is the size of eQVzz/h, for the isotope's tabulated quadrupole moment Q (Stone, IAEA, INDC(NDS)-0833, 2021). A site's number counts its element's sites in the structure's order.", "Our tests had no ²H, and no ¹⁴N in a molecule. Where water or a CH₃, NH₃ or NH₄ group turns, a measured coupling is an average, and can be far smaller.", "The remaining notes are on the crystal's structure and ground state.", "In a crystal of molecules, the gap in r²SCAN+rVV10 was typically 35 to 45% narrower than by G₀W₀ in our tests."], "caution": "Some of these results are doubtful; see the notes after them.", "values": {"sites": {"C1": {"Vzz_1e21_V_per_m2": 2.81, "asymmetry": 0.21}, "C2": {"Vzz_1e21_V_per_m2": -3.28, "asymmetry": 0.16}, "C3": {"Vzz_1e21_V_per_m2": 3.58, "asymmetry": 0.44}, "C4": {"Vzz_1e21_V_per_m2": 1.18, "asymmetry": 0.82}, "C5": {"Vzz_1e21_V_per_m2": 3.5, "asymmetry": 0.28}, "C6": {"Vzz_1e21_V_per_m2": 2.24, "asymmetry": 0.4}, "C7": {"Vzz_1e21_V_per_m2": 0.86, "asymmetry": 0.62}, "C8": {"Vzz_1e21_V_per_m2": 2.48, "asymmetry": 0.91}, "C9": {"Vzz_1e21_V_per_m2": 2.76, "asymmetry": 0.11}, "C10": {"Vzz_1e21_V_per_m2": 2.68, "asymmetry": 0.09}, "C11": {"Vzz_1e21_V_per_m2": 2.65, "asymmetry": 0.28}, "C12": {"Vzz_1e21_V_per_m2": 2.75, "asymmetry": 0.28}, "C13": {"Vzz_1e21_V_per_m2": 2.64, "asymmetry": 0.34}, "C14": {"Vzz_1e21_V_per_m2": 2.48, "asymmetry": 0.11}, "C15": {"Vzz_1e21_V_per_m2": 2.95, "asymmetry": 0.27}, "C16": {"Vzz_1e21_V_per_m2": 2.99, "asymmetry": 0.21}, "C17": {"Vzz_1e21_V_per_m2": 3.22, "asymmetry": 0.11}, "C18": {"Vzz_1e21_V_per_m2": 2.81, "asymmetry": 0.34}, "C19": {"Vzz_1e21_V_per_m2": 3.06, "asymmetry": 0.13}, "C20": {"Vzz_1e21_V_per_m2": 2.88, "asymmetry": 0.11}, "H1": {"Vzz_1e21_V_per_m2": 2.83, "asymmetry": 0.07, "isotope": "2H", "quadrupole_coupling_size_MHz": 0.196, "highest_NQR_line_MHz": 0.15}, "H2": {"Vzz_1e21_V_per_m2": 2.22, "asymmetry": 0.18, "isotope": "2H", "quadrupole_coupling_size_MHz": 0.153, "highest_NQR_line_MHz": 0.122}, "H3": {"Vzz_1e21_V_per_m2": 2.82, "asymmetry": 0.04, "isotope": "2H", "quadrupole_coupling_size_MHz": 0.195, "highest_NQR_line_MHz": 0.148}, "H4": {"Vzz_1e21_V_per_m2": 2.88, "asymmetry": 0.08, "isotope": "2H", "quadrupole_coupling_size_MHz": 0.199, "highest_NQR_line_MHz": 0.153}, "H5": {"Vzz_1e21_V_per_m2": 2.78, "asymmetry": 0.04, "isotope": "2H", "quadrupole_coupling_size_MHz": 0.192, "highest_NQR_line_MHz": 0.146}, "H6": {"Vzz_1e21_V_per_m2": 2.92, "asymmetry": 0.07, "isotope": "2H", "quadrupole_coupling_size_MHz": 0.202, "highest_NQR_line_MHz": 0.155}, "H7": {"Vzz_1e21_V_per_m2": 2.81, "asymmetry": 0.04, "isotope": "2H", "quadrupole_coupling_size_MHz": 0.194, "highest_NQR_line_MHz": 0.147}, "H8": {"Vzz_1e21_V_per_m2": 2.76, "asymmetry": 0.03, "isotope": "2H", "quadrupole_coupling_size_MHz": 0.191, "highest_NQR_line_MHz": 0.145}, "H9": {"Vzz_1e21_V_per_m2": 2.85, "asymmetry": 0.06, "isotope": "2H", "quadrupole_coupling_size_MHz": 0.197, "highest_NQR_line_MHz": 0.15}, "H10": {"Vzz_1e21_V_per_m2": 2.84, "asymmetry": 0.07, "isotope": "2H", "quadrupole_coupling_size_MHz": 0.196, "highest_NQR_line_MHz": 0.15}, "H11": {"Vzz_1e21_V_per_m2": 2.86, "asymmetry": 0.07, "isotope": "2H", "quadrupole_coupling_size_MHz": 0.198, "highest_NQR_line_MHz": 0.151}, "H12": {"Vzz_1e21_V_per_m2": 2.87, "asymmetry": 0.05, "isotope": "2H", "quadrupole_coupling_size_MHz": 0.199, "highest_NQR_line_MHz": 0.151}, "H13": {"Vzz_1e21_V_per_m2": 2.84, "asymmetry": 0.05, "isotope": "2H", "quadrupole_coupling_size_MHz": 0.196, "highest_NQR_line_MHz": 0.15}, "H14": {"Vzz_1e21_V_per_m2": 2.81, "asymmetry": 0.06, "isotope": "2H", "quadrupole_coupling_size_MHz": 0.194, "highest_NQR_line_MHz": 0.149}, "H15": {"Vzz_1e21_V_per_m2": 2.87, "asymmetry": 0.05, "isotope": "2H", "quadrupole_coupling_size_MHz": 0.199, "highest_NQR_line_MHz": 0.152}, "H16": {"Vzz_1e21_V_per_m2": 2.88, "asymmetry": 0.05, "isotope": "2H", "quadrupole_coupling_size_MHz": 0.199, "highest_NQR_line_MHz": 0.152}, "O": {"Vzz_1e21_V_per_m2": 14.5, "asymmetry": 0.6, "isotope": "17O", "quadrupole_coupling_size_MHz": 8.96, "highest_NQR_line_MHz": 2.53}, "N": {"Vzz_1e21_V_per_m2": -7.68, "asymmetry": 0.06, "Vzz_axis": "at 57° to its shortest bond (to C)", "isotope": "14N", "quadrupole_coupling_size_MHz": 3.8, "highest_NQR_line_MHz": 2.91}}}, "structure": {"cell": {"a": 14.45, "b": 10.435, "c": 9.559, "beta": 99.45}, "sites": [["C", "4c", 0.0099, 0, 0.2465], ["C", "4c", 0.0174, 0.4741, 0.3372], ["C", "4c", 0.0181, 0.8678, 0.2802], ["C", "4c", 0.0309, 0.384, 0.4453], ["C", "4c", 0.0559, 0.0401, 0.8643], ["C", "4c", 0.0763, 0.4757, 0.2322], ["C", "4c", 0.0888, 0.8229, 0.4017], ["C", "4c", 0.1006, 0.8182, 0.9065], ["C", "4c", 0.1044, 0.2931, 0.4498], ["C", "4c", 0.1145, 0.9492, 0.945], ["C", "4c", 0.1214, 0.1992, 0.5579], ["C", "4c", 0.1472, 0.3879, 0.2352], ["C", "4c", 0.1565, 0.724, 0.9856], ["C", "4c", 0.1636, 0.2941, 0.3434], ["C", "4c", 0.1839, 0.9819, 0.0612], ["C", "4c", 0.1912, 0.1097, 0.5596], ["C", "4c", 0.2242, 0.759, 0.0974], ["C", "4c", 0.2357, 0.2016, 0.3498], ["C", "4c", 0.2385, 0.8888, 0.1356], ["C", "4c", 0.2491, 0.1101, 0.4546], ["H", "4c", 0.0562, 0.0671, 0.31], ["H", "4c", 0.0433, 0.6364, 0.7254], ["H", "4c", 0.0635, 0.141, 0.892], ["H", "4c", 0.0638, 0.5478, 0.1496], ["H", "4c", 0.0729, 0.7269, 0.4355], ["H", "4c", 0.0774, 0.1989, 0.6392], ["H", "4c", 0.0931, 0.8887, 0.4912], ["H", "4c", 0.1586, 0.8211, 0.3712], ["H", "4c", 0.145, 0.6243, 0.9554], ["H", "4c", 0.1916, 0.3893, 0.1537], ["H", "4c", 0.1923, 0.0818, 0.0917], ["H", "4c", 0.2024, 0.0378, 0.6427], ["H", "4c", 0.1946, 0.541, 0.5417], ["H", "4c", 0.2081, 0.4149, 0.7752], ["H", "4c", 0.2184, 0.7048, 0.7294], ["H", "4c", 0.2337, 0.1859, 0.8416], ["O", "4c", 0.0537, 0.558, 0.6675], ["N", "4c", 0.0354, 0.7809, 0.7945]], "relaxed_in": "r²SCAN+rVV10", "starting_structure": "a measured one from the Crystallography Open Database"}, "ground_state": {"method": "r²SCAN+rVV10", "program": "dft", "energy_above_hull_meV_per_atom": 154, "magnetic_order": "none"}, "notes_on_the_results": {"notes": ["Among the atoms of N, Vzz lies along 2 different directions.", "By Löwdin's projections, N's p orbital along the axis of Vzz holds 1.55 electrons, and the two across it 1.19 each on average. These counts move charge from anions to cations, so they compare only between sites with like neighbours, and to about 0.03 electron. In our tests such counts followed large changes of a gradient, but not always those of about 10%.", "Where the asymmetry is near 1, Vzz's sign and axis say little.", "The remaining notes are on the crystal's structure and ground state.", "Its volume ends 5% smaller than in the measured structure from which it began. The calculation leaves out thermal and zero-point expansion."]}, "run_times": {"this_property": ["r²SCAN+rVV10 single point with electric field gradients (76 atoms, 60 k-points): 28 s on 16 vCPUs (AMD EPYC).", "r²SCAN+rVV10 single point (76 atoms, 60 k-points): 49 s on 16 vCPUs (AMD EPYC).", "Together these used 21 vCPU-minutes."]}}